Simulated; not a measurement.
{"formula": "Ti6In2H", "space_group": "Fm-3m", "property": "magnetic ground state among collinear orders", "method": {"name": "r²SCAN", "program": "dft", "known_error": "On metals with no moment on V to Ni or in an f shell in our tests, it told rightly whether a magnet has a net moment or is an antiferromagnet in 4 of 7, gave moments to 7 of 18 that have no magnetic order, and made weak magnets' moments several times too large. Its competing phases and elements may have used any of our builds. Put on one zero, their energies agreed within 0.13 meV per atom in nine of ten, but about one magnetic run in fifty ended in another state."}, "notes": ["The moments are spins alone, and a site's is that within a sphere whose radius is about 0.4 of its atom's shortest bond."], "caution": "Some of these results are doubtful; see the notes after them.", "structure": {"cell": {"a": 8.343}, "sites": [["Ti", "24e", 0.2491, 0, 0], ["In", "8c", 0.25, 0.25, 0.25], ["H", "4a", 0, 0, 0]], "relaxed_in": "r²SCAN", "starting_structure": "a calculated one from the Alexandria database"}, "values": {"magnetic_order": "antiferromagnetic", "kind_of_order_is_decided_in_this_method": true, "net_moment_μB_per_formula_unit": 0.0, "site_moments_μB": {"Ti": [0.62, -0.62, 0.0]}, "list_of_orders": [{"order": "the ground state's order (spins opposed in all of the bridged Ti–Ti pairs at 4.15 Å)", "energy_meV_per_magnetic_atom": -11.5}, {"order": "spins opposed in half of the bridged Ti–Ti pairs at 2.94 Å and all at 4.15 Å", "energy_meV_per_magnetic_atom": -10.0}, {"order": "parallel spins on Ti", "energy_meV_per_magnetic_atom": -3.7}, {"order": "no moments", "energy_meV_per_magnetic_atom": 0}]}, "ground_state": {"method": "r²SCAN", "program": "dft", "energy_above_hull_meV_per_atom": 6}, "notes_on_the_results": {"notes": ["By their coarse meshes of k-points, the list's energies can be several meV off.", "Spins are opposed in all of the Ti–Ti pairs at 4.17 Å and in none at 5.90 Å. The spins form alternating (111) layers, 2.4 Å apart. Only some starts reach its moments, and DFT often gives such a metal moments that the real one lacks, so this one's may not be real.", "This is the lowest state found from 12 collinear starts. The list's distances and energies, per magnetic atom, are from rougher runs with fewer k-points, on the structure relaxed from parallel spins. With the two compared states relaxed and with the full k-points, this state lies 8.7 meV per magnetic atom below the state without moments. The atoms that count as magnetic here are 1/3 of the Ti.", "In its magnetic order, a distortion strains the crystal by up to 0.6% and shifts atoms by up to 0.03 Å, which is averaged out in the structure that is given. Before that averaging, 2/3 of Ti has 1 H at 2.07 Å and 1/3 has 1 H at 2.10 Å."]}}